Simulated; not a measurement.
{"title": "HBr breaking the Si–Si back bond of (*Si)₂SiBr₂, on Si(111), with one Br on each top Si atom (after 1 HBr)", "sort": "cleavage of a back bond", "process": "chemical etching, by neutral molecules or atoms in a vacuum, with no ions, light or solvent", "equation": "(*Si)₂SiBr₂ + HBr(g) → (*Si)SiBr₃ + *SiH", "notation": "A star marks an atom that is bound to the rest of the solid, a dot a dangling bond, and (g) one molecule or atom in the gas.", "surface": "Si(111), with one Br on each top Si atom. It was made from the H-ended face, with Br in place of each H. The surface had already been through (*Si)₃SiBr + HBr(g) → (*Si)₂SiBr₂ + *SiH. Each earlier step gave the lowest such product that a search found, whatever its barrier.", "molecules": ["HBr, hydrogen bromide"], "series": [{"series": "A molecule breaks one of a surface atom's bonds (the etchant: HBr; the proton's relay: none; the atom's end groups: Br₂; the atom's bonds to the solid: 2; the earlier steps: 1 × HBr; the kind of bond: one to the solid)", "what_changes": "the surface and its site, and where an atom has unlike bonds the one that breaks", "here": "Si(111), with one Br on each top Si atom; site 1; (*Si)₂SiBr₂; bond to *Si (a back bond)"}, {"series": "A molecule breaks one of a surface atom's bonds (the etchant: HBr; the proton's relay: none; the surface: Si(111), with one Br on each top Si atom; the site: 1; the atom's end groups at first: Br; the kind of bond: one to the solid; the earlier steps' gas: HBr)", "what_changes": "the number of earlier steps on that atom", "here": "1, (*Si)₂SiBr₂, bond to *Si (a back bond)"}, {"series": "A molecule breaks one of a surface atom's bonds (the etchant: HX; the proton's relay: none; the surface: Si(111), with one X on each top Si atom; the site: 1; the bond: to *Si (a back bond); the atom's end groups: X₂; the atom's bonds to the solid: 2; the earlier steps: 1 × HX)", "what_changes": "the halogen X", "here": "Br"}], "method": {"slab": "The slab was cut from the bulk crystal, with 3 bilayers and an H-capped back. The lowest bilayer and its H are held. For this record DFT relaxed all but the 27 held atoms of the slab's 74 (Si₅₄H₁₀Br₁₀), in a periodic cell of 11.53 by 11.53 Å at 120° (1.15 nm²) that is 30 Å high.", "dft": "Plane-wave PAW DFT, with a cutoff of 510 eV (around which the plane waves fade out), a 2×2 mesh of k-points shifted from Γ by 0.5 and 0.5 of a step, Gaussian smearing of 0.01 eV and a dipole correction. Each gas is one molecule in a box, at the same cutoff. Structures were converged on r²SCAN+rVV10's own forces, to 0.03 eV/Å unless a doubt says otherwise, by our optimiser, in which a learned potential only chooses the next point. Each energy is then a single point with a search for lower electronic states, magnetic ones included. The values in HSE06-D3(BJ), rev-vdW-DF2 and RPBE are such single points on r²SCAN+rVV10's structures, and not those methods' own minima or saddles. RPBE has no dispersion term, so can put a state that dispersion binds, as it does a large adsorbed molecule, far too high.", "search": "Paths were searched with the potential PET-MAD (PET-MAD-S 1.6, learned from r²SCAN without spin), with D3(BJ) added. From 2 choices of reacting atoms it relaxed 112 poses with the bonds half made, tried to climb from 19 of them to saddles, and drove the bonds from 26 other starts, and found 5 paths, repeats included. 5 of the lowest paths were then tried in DFT. The record gives one that runs downhill from the gas if there is one, and otherwise the lowest, preferring those without side reactions. Each saddle has a negative curvature in DFT, and was followed down on both sides. A lower path, or another reaction altogether, may exist. Any barrier between the gas and the path's start wasn't searched for in DFT. Beside those counts, a second search from 40 new starts, with another learned potential, offered DFT no further path. The lowest product was also sought by a second search, from new starts.", "zero_point_terms": "They are harmonic, from the vibrations of 12 atoms at and around the reacting bonds, with all the others held.", "warnings": "The optimiser's points go through the program's interface for dynamics, which can warn of a trajectory's energy whenever the search jumps to an unrelated structure. A real change of electronic state at a given structure shows against its single point, and is then listed as a doubt."}, "known_errors": ["Where 17 saddles from the same search were set against experiments, mostly for small molecules on silicon and metals, r²SCAN+rVV10's energy from the gas was off by 0.38 eV on average (70% of their mean size), and too low in 16. Against seven measured activation energies of eliminations from silanes, halodisilanes and germanes in the gas, r²SCAN+rVV10 with zero-point terms was off by 0.18 eV on average (8%), and missed our mark on the changes between like reactions (0.28 eV off, or about 100% of their mean size). On those molecules ωB97M-V (7%) and CCSD(T) (5%) met our marks. The highest step of one atom's removal didn't predict the measured activation energies of eight whole etches of Si and SiO₂, and missed our mark. Three of those, all by halogens or their atoms, had a stage for which no path to a stable product was found, and the other five were off by 0.8 eV on average (about 80%).", "In a random 44 steps with a whole barrier, a harder search from another seed moved that by a mean 0.04 eV (3%), and lowered no highest saddle by over 0.05 eV, but in two it found only a barrier 0.3 or 0.5 eV (5 or 48%) higher. Of eight with a partial or stray path, it lowered one by 1.05 eV (75% of those barriers' mean). Of 11 with no barrier, it gave a saddle in one. ", "Energies are electronic ones, extrapolated to no smearing, with no zero-point, thermal or entropy terms and no spin–orbit coupling. They hold for this slab and coverage, and the slab's size wasn't varied for this case.", "A surface that earlier steps prepared may not be in its lowest form. "], "doubts": ["Some of these results are doubtful; see the notes after them."], "reacting_bonds": {"mechanism_searched": "The reacting Si atom gains Br, and the Si atom from which it parts gains H.", "site_and_mechanism": "directly", "bonds_to_form": ["Si46–Br75", "Si43–H76"], "bonds_to_break": ["Br75–H76", "Si46–Si43"]}, "outcome": "One saddle was found on the path.", "values": [{"quantity": "barrier, for a later part of the step, with further reactions", "definition": "The energy of the saddle less that of the adsorbed complex. The path itself starts 0.29 eV above the latter, and no barrier between those two was calculated. It isn't that of the equation as written, since other bonds have changed too (in the saddle, Si37–Si46 parted or parting).", "eV": {"r²SCAN+rVV10": 0.52, "HSE06-D3(BJ)": 0.89, "rev-vdW-DF2": 0.14, "RPBE": -0.6}, "agreement": "The slab's 3 methods with dispersion span 0.75 eV, or 144% of r²SCAN+rVV10's value. RPBE, without dispersion, has the opposite sign to r²SCAN+rVV10.", "zero_point_term_to_add_eV": {"r²SCAN+rVV10": -0.1}}, {"quantity": "saddle's energy from the gas, for a later part of the step, with further reactions", "definition": "The energy of the saddle less that of the reactants apart. It's negative where the saddle lies below the gas's level. It isn't that of the equation as written, since other bonds have changed too (in the saddle, Si37–Si46 parted or parting).", "eV": {"r²SCAN+rVV10": 0.28, "HSE06-D3(BJ)": 0.61, "rev-vdW-DF2": -0.09, "RPBE": -0.57}, "agreement": "The slab's 3 methods with dispersion disagree on the sign, and span 0.70 eV, or 250% of r²SCAN+rVV10's value. RPBE, without dispersion, has the opposite sign to r²SCAN+rVV10.", "zero_point_term_to_add_eV": {"r²SCAN+rVV10": -0.07}}, {"quantity": "reverse barrier, for a part of the step, with further reactions", "definition": "The energy of the saddle less that of the path's end. It isn't that of the equation as written, since other bonds have changed too (in the saddle, Si37–Si46 parted or parting; in the path's end, Si37–Si46 and Si49–Br67 parted).", "eV": {"r²SCAN+rVV10": 1.93, "HSE06-D3(BJ)": 1.99, "rev-vdW-DF2": 1.54, "RPBE": 1.59}, "agreement": "The slab's 3 methods with dispersion span 0.45 eV, or 23% of r²SCAN+rVV10's value.", "zero_point_term_to_add_eV": {"r²SCAN+rVV10": -0.11}}, {"quantity": "largest rise, with further reactions", "definition": "Each method's own largest rise from one state to a later one, between the reactants and the products, among the states that it calculated. In r²SCAN+rVV10 it's from the adsorbed complex to the saddle. It isn't that of the equation as written, since other bonds have changed too (in the saddle, Si37–Si46 parted or parting).", "eV": {"r²SCAN+rVV10": 0.52, "HSE06-D3(BJ)": 0.89, "rev-vdW-DF2": 0.14, "RPBE": 0.03}, "agreement": "The slab's 3 methods with dispersion span 0.75 eV, or 144% of r²SCAN+rVV10's value.", "zero_point_term_to_add_eV": {"r²SCAN+rVV10": -0.1}}, {"quantity": "adsorption energy", "definition": "The energy of the adsorbed complex less that of the reactants apart. It's negative where the gas binds, before it reacts. Only places near the reacting sites were searched.", "eV": {"r²SCAN+rVV10": -0.24, "HSE06-D3(BJ)": -0.28, "rev-vdW-DF2": -0.23, "RPBE": 0.03}, "agreement": "The slab's 3 methods with dispersion agree on the sign, and span 0.05 eV, or 21% of r²SCAN+rVV10's value.", "zero_point_term_to_add_eV": {"r²SCAN+rVV10": 0.03}}, {"quantity": "reaction energy, with further reactions", "definition": "The energy of the path's end less that of the reactants apart. It's negative where the step releases energy. The product is the minimum in which this path ends, and may not be the lowest. It isn't that of the equation as written, since other bonds have changed too (in the path's end, Si37–Si46 and Si49–Br67 parted).", "eV": {"r²SCAN+rVV10": -1.65, "HSE06-D3(BJ)": -1.37, "rev-vdW-DF2": -1.63, "RPBE": -2.16}, "agreement": "The slab's 3 methods with dispersion agree on the sign, and span 0.28 eV, or 17% of r²SCAN+rVV10's value. RPBE, without dispersion, has the same sign as r²SCAN+rVV10.", "zero_point_term_to_add_eV": {"r²SCAN+rVV10": 0.03}}], "notes": ["No rate is given, since the barrier or the vibrations that were calculated don't support one.", "HSE06-D3(BJ)'s values are less sure, since the program warned of the path's end (dispersion reference change)."], "states": {"about": "All of these are r²SCAN+rVV10's, unless a key names another method. An atom's number is its place in the cell, and a bonded neighbour is any atom within about 1.3 times the sum of the covalent radii, which at a saddle can be a mere contact. Energies count from the surface before the step, with any arriving gas far away. An imaginary wavenumber is from DFT's curvature along a direction that the optimiser's model gave, so its size is a lower limit. Stiff vibrations are the harmonic ones above 1300 cm⁻¹, of the atoms around the reacting bonds alone. Bader's charges are left out where their basins were doubtful, and on a slab with covalent bonds between like atoms, where their signs can mislead. Löwdin's are on another scale, and are too positive by the electrons that their orbitals miss, as their mean shows. A slab's gap and edges are those of the whole thin slab at its k-points, surface states and underside included, so they aren't the material's own. Those points omit Γ, so they can overstate even the slab's gap, and serve only to compare states. Where a molecule has no bound empty level, its LUMO is a state of its box. The dipole is the whole cell's, and is positive where its positive end is on top.", "in_order": [{"state": "the surface before the step", "is": "a minimum", "lengths_Å": {"Si46–Si43": 2.39}, "bonded_neighbours_Å": {"Si43": "Si47 2.33, Si52 2.35, Si46 2.39, Si28 2.40", "Si46": "Br73 2.20, Br64 2.24, Si43 2.39, Si37 2.39"}, "loewdin_charges_e": {"Si43": -0.03, "Si46": 0.49, "mean of all atoms": 0.04}, "gap_eV": {"r²SCAN+rVV10": 1.29, "HSE06-D3(BJ)": 1.74}, "band_edges_from_the_vacuum_eV": {"r²SCAN+rVV10": {"highest_filled": -5.63, "lowest_empty": -4.34}, "HSE06-D3(BJ)": {"highest_filled": -5.95, "lowest_empty": -4.21}}, "dipole_e_Å": -0.46}, {"state": "the arriving gas", "is": "a molecule of HBr", "lengths_Å": {"Br75–H76": 1.42}, "stiff_vibrations_per_cm": [2637], "bonded_neighbours_Å": {"Br75": "H76 1.42", "H76": "Br75 1.42"}, "loewdin_charges_e": {"Br75": -0.14, "H76": 0.22, "mean of all atoms": 0.04}, "homo_lumo_gap_eV": {"r²SCAN+rVV10": 6.8, "HSE06-D3(BJ)": 7.31}}, {"state": "the adsorbed complex", "is": "a minimum off the path, the lowest that was found with the gas whole, which may lie at another site", "energy_eV": -0.24, "lengths_Å": {"Br75–H76": 1.43, "H76–Br64": 2.57, "Br75–Br67": 3.8}, "stiff_vibrations_per_cm": [2470], "bonded_neighbours_Å": {"Br64": "Si46 2.27", "Br67": "Si49 2.23", "Br75": "H76 1.43", "H76": "Br75 1.43"}, "loewdin_charges_e": {"Br64": -0.14, "Br67": -0.13, "Br75": -0.16, "H76": 0.18, "mean of all atoms": 0.04}, "gap_eV": {"r²SCAN+rVV10": 1.3, "HSE06-D3(BJ)": 1.75}, "dipole_e_Å": -0.65}, {"state": "the path's start", "is": "a minimum", "energy_eV": 0.05, "lengths_Å": {"Si46–Br75": 2.94, "Si43–H76": 3.43, "Br75–H76": 1.45, "Si46–Si43": 6.55}, "other_bonds_since_the_reactants": "Si37–Si46 and Si45–Br73 parted"}, {"state": "the saddle", "is": "a saddle", "energy_eV": 0.28, "lengths_Å": {"Si46–Br75": 2.84, "Si43–H76": 2.26, "Br75–H76": 1.49, "Si46–Si43": 6.22}, "angles_deg": {"H76–Br75–Si46": 137, "Si43–Si46–Br75": 22, "Br75–H76–Si43": 171, "Si46–Si43–H76": 13}, "imaginary_wavenumber_per_cm": 44, "stiff_vibrations_per_cm": [1767], "bonded_neighbours_Å": {"Si43": "Si47 2.33, Si28 2.35, Si52 2.41", "Si46": "Br73 2.27, Br64 2.27, Br75 2.84", "Br75": "H76 1.49, Si46 2.84", "H76": "Br75 1.49"}, "loewdin_charges_e": {"Si43": -0.09, "Si46": 0.4, "Br75": -0.01, "H76": 0.12, "mean of all atoms": 0.04}, "gap_eV": {"r²SCAN+rVV10": 0.52, "HSE06-D3(BJ)": 0.78}, "dipole_e_Å": -0.77, "other_bonds_since_the_reactants": "Si37–Si46 and Si45–Br73 parted"}, {"state": "the path's end", "is": "a minimum", "energy_eV": -1.65, "lengths_Å": {"Si46–Br75": 2.19, "Si43–H76": 1.48, "Br75–H76": 3.39, "Si46–Si43": 6.53}, "stiff_vibrations_per_cm": [2207], "bonded_neighbours_Å": {"Si43": "H76 1.48, Si47 2.32, Si52 2.33, Si28 2.36", "Si46": "Br75 2.19, Br64 2.19, Br73 2.20, Br67 2.22", "Br75": "Si46 2.19", "H76": "Si43 1.48"}, "loewdin_charges_e": {"Si43": 0.11, "Si46": 0.88, "Br75": -0.1, "H76": -0.05, "mean of all atoms": 0.04}, "gap_eV": {"r²SCAN+rVV10": 0.62, "HSE06-D3(BJ)": 0.98}, "dipole_e_Å": -0.33, "other_bonds_since_the_reactants": "Si46–Br67 formed, and Si37–Si46, Si45–Br73 and Si49–Br67 parted"}]}, "structures": {"about": "Positions in Å of the reacting groups and the atoms that hold them, with the vacuum along +z. The minima and saddles are r²SCAN+rVV10's. The slab is periodic in its plane, so two bonded atoms may be printed a cell apart.", "the path's start": "Si28 1.96 5.56 11.43; Si43 2.28 5.56 13.76; Si46 3.83 4.50 20.03; Si47 2.00 7.75 14.50; Si52 0.21 4.46 14.52; Br64 3.68 6.79 20.07; Br67 7.64 4.45 16.75; Br73 1.64 3.92 20.16; Br75 3.86 4.47 17.10; H76 3.17 5.75 17.06", "the saddle": "Si28 1.95 5.55 11.45; Si43 2.14 5.58 13.80; Si46 3.84 4.71 19.72; Si47 1.95 7.78 14.53; Si52 0.13 4.47 14.53; Br64 3.62 6.95 19.97; Br67 7.67 4.45 16.77; Br73 1.73 3.97 20.08; Br75 3.91 4.47 16.90; H76 3.13 5.00 15.74", "the path's end": "Si28 1.93 5.54 11.43; Si43 1.83 5.61 13.78; Si46 6.00 4.47 18.69; Si47 1.93 7.80 14.54; Si52 -0.04 4.46 14.56; Br64 6.16 6.24 19.98; Br67 7.73 4.46 17.30; Br73 6.14 2.69 19.97; Br75 4.10 4.47 17.60; H76 2.99 4.95 14.43"}, "notes_on_the_results": {"doubts": ["The layer is crowded, with a Br of the reacting atom 3.08 Å from another atom's, and the energies include that strain or its relief.", "At the path's start Si43–Si46 parted already. No saddle was located for that, and one may lie higher.", "By the path's start, Si37–Si46 and Si45–Br73 parted too. The equation doesn't show that, and the energies include it.", "By the path's end, Si49–Br67 parted too. The equation doesn't show that, and the energies include it.", "One of the potential's lowest adsorbed complexes reacted as DFT relaxed it, by this step or another, so there may be a way with no barrier."]}, "run_times": ["r²SCAN+rVV10 relaxation, with the learned potential PET-MAD choosing the steps, 10 runs (72 to 76 atoms): 23 to 146 s each on 16 vCPUs (AMD EPYC, Intel Xeon).", "r²SCAN+rVV10 single point, with a search for lower electronic states, 13 runs (72 to 76 atoms): 44 to 189 s each on 16 vCPUs (AMD EPYC, Intel Xeon).", "search for the lowest product with the learned potential PET-MAD and D3(BJ), 2 runs (74 to 76 atoms): 175 to 229 s each on 16 vCPUs (AMD EPYC).", "r²SCAN+rVV10 relaxation of a molecule in the DFT code, with the learned potential PET-MAD choosing the steps (2 atoms): 11 s on 8 vCPUs (AMD EPYC).", "r²SCAN+rVV10 single point of a molecule in the DFT code, with a search for lower electronic states (2 atoms): 13 s on 8 vCPUs (AMD EPYC).", "relaxations with the learned potential PET-MAD and D3(BJ) (74 atoms): 191 s on 8 vCPUs (AMD EPYC).", "search for the step's paths with the learned potential PET-MAD and D3(BJ) (76 atoms): 5,234 s on 16 vCPUs (AMD EPYC).", "starts for a second search with the learned potential PET-MAD and D3(BJ) (76 atoms): 215 s on 8 vCPUs (AMD EPYC).", "searches for saddles and their ends with a learned potential, and not DFT (76 atoms): 148 s on one shared H100.", "r²SCAN+rVV10 search for saddles and their ends in the DFT code, with the learned potential PET-MAD choosing the steps (76 atoms): 2,038 s on 16 vCPUs (AMD EPYC).", "first guesses at the step's saddles with the learned potential PET-MAD and D3(BJ) (76 atoms): 364 s on 16 vCPUs (AMD EPYC).", "relaxations with a learned potential, and not DFT (76 atoms): 20 s on one shared H100.", "checks of the proposed structures with the learned potential PET-MAD and D3(BJ) (76 atoms): 18 s on 8 vCPUs (AMD EPYC).", "rev-vdW-DF2 single point of a molecule in the DFT code, with a search for lower electronic states (2 atoms): 11 s on 8 vCPUs (AMD EPYC).", "RPBE single point of a molecule in the DFT code, with a search for lower electronic states (2 atoms): 6 s on 8 vCPUs (AMD EPYC).", "HSE06-D3(BJ) single point of a molecule in the DFT code, with a search for lower electronic states (2 atoms): 15 s on 8 vCPUs (AMD EPYC).", "rev-vdW-DF2 single point, with a search for lower electronic states (74 atoms): 61 s on 16 vCPUs (Intel Xeon).", "RPBE single point, with a search for lower electronic states (74 atoms): 59 s on 16 vCPUs (Intel Xeon).", "HSE06-D3(BJ) single point, with a search for lower electronic states (74 atoms): 14 s on one H200.", "rev-vdW-DF2 single points on 3 structures in the DFT code, with a search for lower electronic states (76 atoms): 148 s on 16 vCPUs (AMD EPYC).", "RPBE single points on 3 structures in the DFT code, with a search for lower electronic states (76 atoms): 286 s on 16 vCPUs (Intel Xeon).", "HSE06-D3(BJ) single points on 3 structures in the DFT code, with a search for lower electronic states (76 atoms): 73 s on one H200.", "r²SCAN+rVV10 force constants by finite differences in the DFT code, 4 runs (74 to 76 atoms): 815 to 1,177 s each on 16 vCPUs (AMD EPYC 9755, Intel Xeon 6975P-C).", "r²SCAN+rVV10 force constants by finite differences in the DFT code (2 atoms): 19 s on 8 vCPUs (AMD EPYC)."]}